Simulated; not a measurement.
{"formula": "Li3LaBi2", "space_group": "P-3m1", "property": "electric field gradients and quadrupole couplings", "method": {"name": "r²SCAN", "program": "dft", "known_error": "In our tests on 74 crystals, 83 quadrupole couplings of various elements lay typically 10% from the measured ones, and within 25% four times in five, though small ones can be far off."}, "notes": ["The gradients are for atoms at rest. Vzz is the tensor's principal value of largest size. A coupling is the size of eQVzz/h, for the isotope's tabulated quadrupole moment Q (Stone, IAEA, INDC(NDS)-0833, 2021, and for Bi arXiv:2503.19488). A site's number counts its element's sites in the structure's order. The gradients are calculated with harder PAW data than usual, which can change the gradients at elements other than Bi by about a tenth.", "Spin–orbit coupling is left out, which can move the gradients at and beside Bi. In our tests it moved some heavy elements' by next to nothing, and Bi's in Bi₂Se₃ by over half.", "The remaining notes are on the crystal's structure and ground state.", "Without spin–orbit coupling, the gap in r²SCAN of a compound of Pb, Bi or Po can be far wider than the real one, as it is in PbTe and Bi₂Te₃.", "With spin–orbit coupling a gap in r²SCAN is usually too narrow, so it needn't be nearer the real one than the gap without."], "values": {"sites": {"Li1": {"Vzz_1e21_V_per_m2": -0.012, "asymmetry": 0.0, "isotope": "7Li", "quadrupole_coupling_size_MHz": 0.012, "highest_NQR_line_MHz": 0.006}, "Li2": {"Vzz_1e21_V_per_m2": 0.017, "asymmetry": 0.0, "isotope": "7Li", "quadrupole_coupling_size_MHz": 0.017, "highest_NQR_line_MHz": 0.008}, "La": {"Vzz_1e21_V_per_m2": -1.69, "asymmetry": 0.0, "isotope": "139La", "quadrupole_coupling_size_MHz": 8.41, "highest_NQR_line_MHz": 1.8}, "Bi": {"Vzz_1e21_V_per_m2": 3.28, "asymmetry": 0.0, "Vzz_axis": "along c (towards a neighbouring Li)", "isotope": "209Bi", "quadrupole_coupling_size_MHz": 33.5, "highest_NQR_line_MHz": 5.58}}}, "structure": {"cell": {"a": 4.733, "c": 7.604}, "sites": [["Li", "1a", 0, 0, 0], ["Li", "2d", "1/3", "2/3", 0.1416], ["La", "1b", 0, 0, 0.5], ["Bi", "2d", "1/3", "2/3", 0.7563]], "relaxed_in": "r²SCAN", "starting_structure": "a measured one from the Crystallography Open Database"}, "ground_state": {"method": "r²SCAN", "program": "dft", "energy_above_hull_meV_per_atom": 0, "magnetic_order": "none"}, "notes_on_the_results": {"notes": ["By Löwdin's projections, Bi's p orbital along the axis of Vzz holds 1.45 electrons, and the two across it 1.46 each on average. These counts move charge from anions to cations, so they compare only between sites with like neighbours, and to about 0.03 electron. In our tests an imbalance of under 0.2 electron followed the gradient poorly."]}, "run_times": {"this_property": ["r²SCAN single point with electric field gradients (6 atoms, 288 k-points, 800 eV cutoff): 10 s on 4 vCPUs (AMD EPYC).", "r²SCAN single point (6 atoms, 288 k-points): 7 s on 4 vCPUs (AMD EPYC).", "Together these used 68 vCPU-seconds."]}}